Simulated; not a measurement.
{"formula": "ScRu5Al4", "space_group": "P4/mmm", "property": "plasma frequency and Fermi velocity", "method": {"name": "r²SCAN", "program": "The DFT code and BoltzTraP2 26.3.1", "known_error": "In our tests on 28 metals, its plasma frequencies missed the measured ones by 13% in the median and were mostly too high, most of all in the magnets Fe and FeSn, at 1.7 and 2.6 times the measured."}, "notes": ["BoltzTraP2 interpolated the bands from 904 irreducible k-points. The sums over the Fermi surface are at 300 K, without spin–orbit coupling. The plasma frequency is Drude's, unscreened. All electrons are taken to have one mean free path λ, which isn't calculated. Correlations that make electrons heavier are left out."], "structure": {"cell": {"a": 3.033, "c": 15.087}, "sites": [["Sc", "1a", 0, 0, 0], ["Ru", "1d", 0.5, 0.5, 0.5], ["Ru", "2h", 0.5, 0.5, 0.1118], ["Ru", "2h", 0.5, 0.5, 0.3054], ["Al", "2g", 0, 0, 0.208], ["Al", "2g", 0, 0, 0.4025]], "relaxed_in": "r²SCAN", "starting_structure": "a calculated one from the Alexandria database"}, "values": {"plasma_frequency_eV": 6.22, "rms_fermi_velocity_1e5_m_per_s": 4.79, "resistivity_times_mean_free_path_1e-16_ohm_m2": 7.31, "lowest_plasma_frequency_eV": 4.99, "highest_plasma_frequency_eV": 6.75, "resistivity_times_mean_free_path_along_best_axis_1e-16_ohm_m2": 6.06, "resistivity_times_mean_free_path_along_worst_axis_1e-16_ohm_m2": 12.4}, "ground_state": {"method": "r²SCAN", "program": "dft", "energy_above_hull_meV_per_atom": 30, "magnetic_order": "none"}, "notes_on_the_results": {"notes": ["The plasma frequency is 6.75 eV in the ab plane and 4.99 along c, with a root mean square of 6.22. On their own k-mesh, these sums have 0.90 states per eV and atom at the Fermi level.", "The resistivity times λ is 6.06 × 10⁻¹⁶ Ω m² in the ab plane and 12.4 along c, with a harmonic mean of 7.31."]}, "run_times": {"this_property": ["r²SCAN single point with band energies (10 atoms, 324 k-points, bands at 70 k-points): 14 s on 4 vCPUs (AMD EPYC).", "r²SCAN single point with band energies, 6 runs (10 atoms, 324 k-points): from 8 s (bands at 144 k-points) to 18 s (bands at 904 k-points) on 16 vCPUs (AMD EPYC), summing to 67 s.", "BoltzTraP2, band interpolation and Boltzmann transport, 4 runs (10 atoms, 12 bands): from 12 s (70 irreducible k-points) to 18 s (904 irreducible k-points) on 4 vCPUs (AMD EPYC), summing to 56 s.", "Together these used 23 vCPU-minutes."]}}